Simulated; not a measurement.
{"formula": "Pd2ZrGa", "space_group": "Pmmn", "property": "relaxed structure and formation energy", "method": {"name": "r²SCAN", "program": "dft", "known_error": "On alloys and other crystals with few anions or none in our tests, it missed measured formation enthalpies by 0.05 eV per atom and volumes by 1.5% on average. Its competing phases and elements may have used any of our builds. Put on one zero, their energies agreed within 0.13 meV per atom in nine of ten, but about one magnetic run in fifty ended in another state."}, "notes": ["A learned potential took the relaxation's first steps, and DFT finished it. No distortion of lower symmetry was looked for, except any that an order of spins or orbitals brings, so the crystal may be unstable against one.", "The hull is built from a list of measured and predicted phases of these elements, in the same method. Most of those were relaxed by a learned potential and then loosely by DFT, which in a few left the potential's cell as it was.", "In our tests the cohesive energies of 22 transition metals missed by 0.4 eV per atom on average, and a compound carries its elements' errors in proportion.", "The states at the Fermi level are averaged over about 0.1 eV."], "structure": {"origin_choice": 2, "cell": {"a": 4.743, "b": 5.743, "c": 4.791}, "sites": [["Pd", "4e", 0.25, 0.5031, 0.1774], ["Zr", "2a", 0.25, 0.25, 0.672], ["Ga", "2b", 0.25, 0.75, 0.7005]], "relaxed_in": "r²SCAN", "before_relaxation": {"source": "a calculated one from the Alexandria database", "space_group": "Pmmn", "origin_choice": 2, "cell": {"a": 4.77, "b": 5.763, "c": 4.861}, "sites": [["Pd", "4e", 0.25, 0.5018, 0.1769], ["Zr", "2a", 0.25, 0.25, 0.6713], ["Ga", "2b", 0.25, 0.75, 0.6994]]}}, "values": {"formation_energy_eV_per_atom": -0.761, "energy_above_hull_meV_per_atom": 37, "cohesive_energy_eV_per_atom": 4.94, "band_gap_eV": 0.0, "states_at_fermi_level_per_eV_per_atom": 0.64, "unenhanced_sommerfeld_coefficient_mJ_per_K2_per_mol_of_atoms": 1.52, "density_g_per_cm3": 9.51, "volume_Å3_per_atom": 16.31, "magnetic_order": "none", "dimensions_of_bonding": 3, "is_polar": false, "nearest_neighbours_Å": {"Pd–Ga": 2.69, "Pd–Zr": 2.78}, "neighbours": {"Pd": "4 Ga (1 at 2.69, 2 at 2.84 and 1 at 2.88 Å), 4 Zr (1 at 2.78, 1 at 2.82 and 2 at 2.86 Å) and 4 Pd (1 at 2.84, 1 at 2.91 and 2 at 2.92 Å) [anticuboctahedron]", "Zr": "8 Pd (2 at 2.78, 2 at 2.82 and 4 at 2.86 Å) and 4 Ga (2 at 2.87 and 2 at 2.97 Å) [anticuboctahedron]", "Ga": "8 Pd (2 at 2.69, 4 at 2.84 and 2 at 2.88 Å) and 4 Zr (2 at 2.87 and 2 at 2.97 Å) [anticuboctahedron]"}, "lowest_mixture_of_other_formulas": [{"formula": "ZrPdGa", "space_group": "P2_1/m", "share_of_atoms": 0.5, "formation_energy_eV_per_atom": -0.814, "structure_is_by_analogy": true}, {"formula": "ZrPd3", "space_group": "P6_3/mmc", "share_of_atoms": 0.333, "formation_energy_eV_per_atom": -0.847, "structure_is_from": "the Materials Project"}, {"formula": "PdGa", "space_group": "P2_13", "share_of_atoms": 0.167, "formation_energy_eV_per_atom": -0.656, "structure_is_from": "the Materials Project"}], "energy_above_that_mixture_meV_per_atom": 37}, "notes_on_the_results": {"notes": ["The formation energy is relative to fcc Pd (ferromagnetic in r²SCAN, unlike the real metal; the moments lower that metal by about 10 meV per Pd atom), ω-Zr (lower in r²SCAN than its usual form) and α-Ga.", "Another structure of this formula, one from Alexandria in space group P6_3/mmc, lies 22 meV per atom below the crystal. That structure has a formation energy of −0.784 eV per atom and 17.1 Å³ per atom, and is listed with 8 atoms in its primitive cell. On its own mesh of k-points, that structure's gap is zero in r²SCAN.", "No lower state came from starting with parallel or opposed spins."]}, "run_times": {"relaxation_and_ground_state": ["The learned potential PET-MAD, first guess at the structure, which DFT may not use (8 atoms): 12 s on 4 vCPUs (Intel Xeon).", "r²SCAN single point, 9 runs (8 atoms): from 10 s (240 k-points, light settings) to 60 s (672 k-points) on 4 vCPUs (Intel Xeon), summing to 4.2 min.", "r²SCAN single point, 4 runs (16 atoms, spin-polarised, light settings): from 6 s to 19 s (both of those: 120 k-points) on 16 vCPUs, summing to 48 s.", "r²SCAN relaxation (8 atoms, 300 k-points, 7 steps): 7 s on 16 vCPUs (Intel Xeon).", "r²SCAN single point with band energies (8 atoms, 336 k-points, bands at 300 k-points): 5 s on 16 vCPUs (AMD EPYC).", "Together these used 34 vCPU-minutes."]}}